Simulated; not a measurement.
{"formula": "Ba2Sn3O8", "space_group": "C2/m", "property": "point defect", "of": {"defect": "Sn on Ba's site"}, "method": {"name": "r²SCAN supercell at one k-point, searched from several starting structures in PBEsol, corrected for its size, and set against HSE06's band edges", "program": "VASP 6.6.1, with our DFT code for the band edges and the permittivity, and pydefect 0.10.1 for the correction", "known_error": "This sort of defect wasn't checked systematically, but donors' levels deeper than 0.1 eV were 0.4 eV from measured ones on average, and anion vacancies' 0.6 eV; formation energies were 0.5 eV off for Schottky and Frenkel pairs, nearly all in halides, and a like calculation of neutral oxygen vacancies was 0.8 eV off."}, "notes": ["Charges from +2 to 0 were calculated, in a supercell of 65 atoms whose images lie 10.2 Å apart. There, at one mean-value k-point, away from Γ, VASP relaxed twelve defect structures with PBEsol, and then, with r²SCAN, the best at each charge that the defect held. A relaxation stops, often at its first step in the second functional, once it is predicted to gain under 4 meV more in the first or 8 meV in the second, and that gain is counted. One that runs out of steps may have up to 50 meV left. The size correction (after Kumagai and Oba) uses a static permittivity of 9.3 to 10.4 by axis.", "The remaining notes are on the crystal's structure and ground state.", "The gap in r²SCAN is typically 20 to 30% too narrow, by our tests."], "caution": "Some of these results are doubtful; see the notes after them.", "structure": {"cell": {"a": 12.628, "b": 6.49, "c": 5.475, "beta": 110.01}, "sites": [["Ba", "4i", 0.2822, 0, 0.832], ["Sn", "2a", 0, 0, 0], ["Sn", "4h", 0, 0.2594, 0.5], ["O", "4i", 0.0914, 0, 0.4031], ["O", "4i", 0.3966, 0, 0.5215], ["O", "8j", 0.0929, 0.2169, 0.8853]], "relaxed_in": "r²SCAN", "starting_structure": "a calculated one, made by putting other elements into a structure from the Materials Project or the Crystallography Open Database and relaxing it with the learned potential PET-OMat"}, "values": {"host_band_gap_eV": 3.87, "stable_charges": [2, 0], "further_charges_may_be_stable": true, "transition_levels": [{"charges": "+2/0", "above_valence_band_eV": 1.7, "below_conduction_band_eV": 2.17}], "formation_energy_with_fermi_level_at_valence_band_top_eV": {"+2": -3.19, "+1": -1.46, "0": 0.21}, "formation_energy_with_fermi_level_in_mid_gap_eV": 0.21, "growth_for_these_energies": {"favours_the_defect": "most", "chemical_potentials_from_elements_at_0_K_eV": {"Sn": 0.0, "Ba": -3.9}, "in_equilibrium_with": ["the phases into which the crystal would decompose, in its place", "elemental Sn", "solid SnO₂ from the Materials Project", "solid BaSnO₃ from the Materials Project"]}, "opposite_growth": {"chemical_potentials_from_elements_at_0_K_eV": {"Sn": -3.41, "Ba": -5.61}, "in_equilibrium_with": ["the phases into which the crystal would decompose, in its place", "O₂ gas at 1000 K and 1 bar", "solid SnO₂ from the Materials Project", "solid BaSnO₃ from the Materials Project"], "adds_to_formation_energy_eV": 1.7}, "capture_of_a_carrier": {"charge_before": 2, "captures": "electron", "zero_phonon_line_eV": 2.14, "relaxation_energy_eV": 1.42, "mean_phonon_energy_meV": 29, "huang_rhys_factor": 49.9, "classical_barrier_to_nonradiative_capture_eV": 0.09, "emission_peak_if_radiative_eV": 0.71, "emission_width_at_300_K_eV": 0.67}}, "ground_state": {"method": "r²SCAN", "program": "our DFT code", "energy_above_hull_meV_per_atom": 46, "magnetic_order": "none"}, "notes_on_the_results": {"notes": ["Aligned by the mean electrostatic potential, HSE06's valence-band top lies 0.79 eV below r²SCAN's, and its conduction-band bottom 0.24 eV above r²SCAN's, whose gap is 2.83 eV with the supercell's settings. These values leave out spin–orbit coupling, which hardly changes the ground state's gap. Unless it is said below, a deep level stays put while those edges move, so its depth changes by that edge's shift.", "The level (+2/0) takes more than one electron at once, but there the charge +1 lies 0.03 eV higher, so near that a negative U isn't shown.", "At a charge of +2, it has 4 O at 2.02 to 2.05 Å, where Ba had 6 O at 2.57 to 2.87 Å (of which 2 O are now 3.09 to 3.48 Å away), and lies 0.5 Å off the site, and one O atom has moved 1.1 Å towards the defect's site. At a charge of 0, it has 3 O at 2.15 to 2.18 Å, where Ba had 6 O at 2.57 to 2.87 Å (of which 3 O are now 3.20 to 3.53 Å away), and lies 0.5 Å off the site.", "These energies put the crystal 46 meV per atom above its competing phases of other formulas, so it is taken as level with them, which narrows the chemical potentials' range or fixes them.", "At a charge of +2 the defect can capture an electron from the conduction-band bottom, which frees 2.14 eV. The atoms then move, by 7.5 amu^½ Å in mass-weighted distance, and give 1.42 eV to phonons, so the emission peaks at 0.71 eV. Of that relaxation, 0.26 eV is the correction for the cell's size, mostly for the ions' polarisation beyond it. The motion and its forces are only those within the cell. By the forces that set off that motion, the phonons' mean energy is 29 meV, and so the Huang–Rhys factor is 50. That makes the band 0.47 eV wide at half its height in the cold, and 0.67 eV at 300 K. The two states' parabolas cross 0.09 eV up, which is the classical barrier to capture without light. Any error in HSE06's gap passes into these energies. This capture is at the level (+2/+1), 1.73 eV above the valence-band top and 2.14 eV below the conduction-band bottom. That isn't among the levels above, since the state at a charge of +1 misses being stable by 0.03 eV where it comes nearest. In that state, with one unpaired electron and 40% of the atoms' spin on one Sn, it has 3 O at 2.06 Å, where Ba had 6 O at 2.57 to 2.87 Å (of which 3 O are now 3.18 to 3.51 Å away), and lies 0.6 Å off the site. Stiff modes rule the phonons' mean energy, so the Huang–Rhys factor is a lower bound. In our tests in GaN, this method's emission peaks were 0.15 to 0.9 eV too low.", "No run was made at a negative charge, since the search stops where PBEsol shows no level of the defect's own for more electrons, so such a state isn't ruled out.", "O₂ is taken as no richer than at 1000 K and 1 bar, and all else is at 0 K. With the Fermi level less than 1.59 eV above the valence-band top its energy is below zero, so it would form until it had pushed the Fermi level back.", "Only the nearest neighbours are listed, so longer bonds may be left out. HSE06 often makes so wide a gap too narrow, by a few tenths of an eV or, in the widest, by over 2 eV, so levels may lie further from one edge or both than is given, and one just inside the true gap may be missed. The edges' error also passes into the formation energies of charged states, and of those with a shallow or localised carrier."]}, "run_times": {"this_property": ["Our DFT code, r²SCAN single point (13 atoms, 48 k-points): 6 s on 4 vCPUs (AMD EPYC 9R45).", "Our DFT code, HSE06 single point with band energies (13 atoms, 48 k-points, bands at 3 k-points): 82 s on 16 vCPUs (AMD EPYC).", "Our DFT code, r²SCAN single point with band energies (13 atoms, 100 k-points, bands at 4 k-points): 16 s on 4 vCPUs (AMD EPYC).", "Our DFT code, r²SCAN DFPT Γ-point phonons, permittivity and Born charges with their ground state (13 atoms, 48 k-points, further k-points of its own for the field's response): 29 s on 16 vCPUs (AMD EPYC).", "pydefect, finite-size charge corrections, 10 runs: 1 to 2 s each on 4 vCPUs (AMD EPYC), summing to 19 s.", "Its runs, timed or not, include those on the perfect crystal, and any on an element, but not those behind its hull of competing phases."]}}